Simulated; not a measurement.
{"formula": "CuMnTe2", "space_group": "P-4m2", "property": "band gap", "method": {"name": "HSE06, without phonons or spin–orbit coupling", "program": "dft", "known_error": "In our tests HSE06 and r²SCAN disagreed on which magnets are half-metals, as on Co₂MnSi and Co₂FeSi, and we have no test of one spin's gap against measurement."}, "notes": ["HSE06 exaggerates a metal's splitting of the spins, and can make a half-metal of one that really has no such gap, or no moments.", "The calculation keeps the crystal's symmetry, so it could miss a gap that needs orbitals or charges to order, or atoms to pair.", "The remaining notes are on the crystal's structure and ground state.", "r²SCAN+rVV10 can give a metal moments that are too large, or that the real one lacks, and can choose the wrong order."], "caution": "The crystal's structure or ground state is in some doubt; see the notes after the results.", "structure": {"cell": {"a": 4.25, "c": 6.037}, "sites": [["Cu", "1a", 0, 0, 0], ["Mn", "1c", 0.5, 0.5, 0.5], ["Te", "2g", 0, 0.5, 0.2333]], "relaxed_in": "r²SCAN+rVV10", "starting_structure": "a calculated one from the Alexandria database"}, "values": {"band_gap_eV": 0.0, "gap_of_one_spin_eV": 2.66}, "ground_state": {"method": "r²SCAN+rVV10", "program": "dft", "energy_above_hull_meV_per_atom": 71, "band_gap_eV": 0.0, "band_gap_with_spin_orbit_eV": 0.0, "magnetic_order": "ferromagnetic"}, "notes_on_the_results": {"notes": ["It is a half-metal in HSE06: the minority spin has a gap of 2.66 eV, with the Fermi level about 0.4 eV above the gap's lower edge.", "In r²SCAN+rVV10 it is a half-metal too.", "The remaining notes are on the crystal's structure and ground state.", "The Mn ions lie on a symmetry axis and, by a rough count from the net moment, may have their d level partly filled, and no run started from a Jahn–Teller distortion that alternates from ion to ion. So r²SCAN+rVV10 could have missed a gap that needs such a distortion, or an order of the orbitals or charges."]}, "run_times": {"this_property": ["HSE06 single point with band energies, 2 runs (4 atoms, 245 k-points, bands at 7 k-points, spin-polarised): 34 to 36 s each on 16 vCPUs (AMD EPYC).", "PBEsol+U single point, 2 runs (4 atoms, 32 k-points, spin-polarised): 6 s each on 4 vCPUs (AMD EPYC).", "PBEsol+U search for the lowest filling of the orbitals (4 atoms, 32 k-points, spin-polarised, light settings): 4 s on 4 vCPUs (AMD EPYC).", "Together these used 20 vCPU-minutes."]}}